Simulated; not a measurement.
{"formula": "SrCdGe", "space_group": "Pnma", "property": "Seebeck coefficient against doping and temperature", "of": {"carriers": "holes"}, "method": {"name": "Boltzmann equation at a constant relaxation time, on r²SCAN's bands with spin–orbit coupling", "program": "The DFT code and BoltzTraP2 26.3.1", "known_error": "In our tests on six undoped semimetals at 300 K, it had the wrong sign in four, and missed the measured coefficients by 9 to 177 μV/K. In later tests with the DFT code on ScAs and WSi₂, whose bands overlap by over 1 eV, it had the right signs, and missed their small coefficients by up to 7 μV/K. Our only test on a doped crystal whose bands overlap by over 0.1 eV in r²SCAN was Cu₃SbSe₄, which is really a semiconductor, and there it missed measured coefficients by up to 340 μV/K. Our checks add no k-points between the lines that a note describes, so a value can occasionally be off by several times what they show, above all where many bands cross near an edge, as in a supercell."}, "notes": ["Each mass is that of one parabolic band with as many holes and the same conductivity or Seebeck coefficient. Those are of the holes alone, and count the undoped crystal's own among them.", "The values without an axis are for grains of all orientations side by side.", "While one sign of carrier conducts, the coefficient depends on how the relaxation time changes with energy, and not on its length. The second set of values has scattering in proportion to the density of states, which in doped crystals missed measurements by more, nearly always falling short, and sometimes had the wrong sign. Among undoped semimetals it had the measured sign in CoSi, NbP, NbAs, TaAs and ScAs, but on r²SCAN's bands not in Fe₂VAl.", "Doping only moves the Fermi level in the static crystal's bands, which is crude at 10²¹ per cm³. Phonon drag and polarons are left out, and whether the crystal can be so doped or so heated isn't calculated."], "caution": "Some of these results are doubtful; see the notes after them.", "values": {"net_doping_per_cm3": [1e+18, 1e+19, 1e+20, 1e+21], "seebeck_coefficient_microvolt_per_K": {"300 K": [-24, -22, -5, 19], "600 K": [-30, -28, -9, 40], "900 K": [-35, -33, -17, 55]}, "seebeck_coefficient_with_scattering_by_density_of_states_microvolt_per_K": {"300 K": [22, 23, 33, -4], "600 K": [25, 26, 32, 1], "900 K": [21, 21, 25, 8]}, "seebeck_coefficient_by_axis_microvolt_per_K": {"a": {"300 K": [10, 11, 16, 21], "600 K": [17, 18, 29, 42], "900 K": [19, 20, 32, 56]}, "b": {"300 K": [-35, -34, -17, 24], "600 K": [-47, -45, -23, 49], "900 K": [-51, -49, -30, 66]}, "c": {"300 K": [null, null, null, 13], "600 K": [null, null, -16, 32], "900 K": [-44, -43, -28, 46]}}, "conductivity_over_relaxation_time_1e18_per_ohm_m_s": {"300 K": [21, 21, 20, 50], "600 K": [26, 26, 25, 50], "900 K": [32, 32, 31, 50]}, "conductivity_over_relaxation_time_by_axis_1e18_per_ohm_m_s": {"a": {"300 K": [13, 13, 14, 37], "600 K": [15, 15, 16, 36], "900 K": [18, 18, 19, 36]}, "b": {"300 K": [22, 21, 19, 54], "600 K": [26, 26, 25, 53], "900 K": [33, 33, 32, 53]}, "c": {"300 K": [null, null, 27, 60], "600 K": [null, null, 35, 60], "900 K": [45, 44, 43, 60]}}, "undoped_seebeck_coefficient_microvolt_per_K": {"300 K": -24, "600 K": -31, "900 K": -35}, "undoped_seebeck_coefficient_with_scattering_by_density_of_states_microvolt_per_K": {"300 K": 22, "600 K": 25, "900 K": 21}, "undoped_seebeck_coefficient_by_axis_microvolt_per_K": {"a": {"300 K": 10, "600 K": 17, "900 K": 19}, "b": {"300 K": -35, "600 K": -47, "900 K": -51}, "c": {"300 K": null, "600 K": null, "900 K": -45}}, "undoped_conductivity_over_relaxation_time_1e18_per_ohm_m_s": {"300 K": 21, "600 K": 26, "900 K": 32}, "undoped_conductivity_over_relaxation_time_by_axis_1e18_per_ohm_m_s": {"a": {"300 K": 13, "600 K": 15, "900 K": 18}, "b": {"300 K": 22, "600 K": 26, "900 K": 34}, "c": {"300 K": null, "600 K": null, "900 K": 45}}, "undoped_carriers_of_each_sign_per_cm3": {"300 K": 1.2e+20, "600 K": 1.7e+20, "900 K": 2.4e+20}, "fermi_level_below_the_valence_band_top_eV": {"300 K": [0.11, 0.12, 0.14, 0.42], "600 K": [0.13, 0.13, 0.15, 0.42], "900 K": [0.14, 0.14, 0.16, 0.4]}, "conductivity_mass_in_electron_masses": {"300 K": [0.39, 0.39, 0.41, 0.56], "600 K": [0.4, 0.4, 0.41, 0.57], "900 K": [0.44, 0.44, 0.45, 0.59]}, "seebeck_mass_in_electron_masses": {"300 K": [null, null, 0.71, 0.63], "600 K": [0.69, 0.69, 0.71, 0.71], "900 K": [0.7, 0.7, 0.71, 0.75]}, "highest_power_factor_over_relaxation_time_1e10_W_per_m_K2_s": {"300 K": 2.8, "600 K": 8.2, "900 K": 15}, "doping_at_that_power_factor_per_cm3": {"300 K": 4e+20, "600 K": 1e+21, "900 K": 1e+21}, "seebeck_coefficient_at_that_power_factor_microvolt_per_K": {"300 K": 30, "600 K": 40, "900 K": 55}, "overlap_of_these_bands_eV": 0.27}, "structure": {"cell": {"a": 7.851, "b": 4.645, "c": 8.429}, "sites": [["Sr", "4c", 0.0114, 0.25, 0.1918], ["Cd", "4c", 0.1582, 0.25, 0.5711], ["Ge", "4c", 0.2801, 0.25, 0.8948]], "relaxed_in": "r²SCAN", "starting_structure": "a calculated one from the Materials Project"}, "ground_state": {"method": "r²SCAN", "program": "dft", "energy_above_hull_meV_per_atom": 0, "magnetic_order": "none"}, "notes_on_the_results": {"notes": ["The undoped crystal's own electrons and holes change the coefficient by 10 μV/K or more up to 10²⁰ per cm³ at 300 K, up to 10²⁰ at 600 K and up to 10²¹ at 900 K, and the second set's often at heavier doping and lower temperature too. Those values, of which some even have their sign reversed, hang on the overlap, and on giving electrons and holes the same relaxation time. r²SCAN can close a real gap. HSE06 gives these bands no gap.", "The bands have an overlap of 0.27 eV, against an overlap of 0.27 eV without spin–orbit coupling. A narrow gap or an overlap can change much with the method, and these results with it.", "Within 0.3 eV of their top, the valence bands have maxima at a point near k = (0, 0.05, 0.15) (4 valleys) and at a point near k = (0.04, 0.02, 0.06) (one valley, 0.05 eV lower). Here k is in the reciprocal axes of the conventional cell. Valleys with a barrier of under 15 meV between them count as one. Where two bands cross, the interpolation can make the crossing look like a valley.", "The sums count the calculated bands' states within 1.2 eV of the band edges, with BoltzTraP2's limit on the Fermi function's argument (fd._FD_XMAX) set to 60. For the second set, our script finds the mean squared velocity at each energy in bins of 0.005 meV, on up to eight randomly shifted k-meshes.", "BoltzTraP2 interpolated the bands from 2,244 k-points that symmetry leaves distinct, and misses further points near the edges by about 3 meV. The crystal's lattice planes lie up to 8.4 Å apart, so each k-point near a band edge was put on a line of 16 across the zone, at right angles to those planes. As a check, the sums were repeated with lines of half as many, and with a Fourier series that is smoother from one line to the next, and on a coarser mesh of the interpolated bands, each time with other random shifts. That changes the given tables of Seebeck coefficients and conductivities by 5% or less, with a coefficient's size taken as at least 86 μV/K and at most 500. Any that it changes by over 5%, or doesn't give, is null, as is an axis's coefficient wherever its conductivity is. So is any mass or power factor that rests on one, or itself changes by over 10%, or whose best doping isn't settled.", "If the real crystal has a gap, even HSE06 may leave it too narrow or closed, since the structure was relaxed without one, which can move the bonds that set it.", "The undoped values hang on the overlap, and the coefficient above all on the assumption that electrons and holes have the same relaxation time. At 300, 600 and 900 K the two sets disagree even in its sign, so the bands alone don't settle it.", "The highest power factor is sought among the dopings of 10¹⁷ to 10²¹ per cm³ that give the coefficient the carriers' own sign, and leave the Fermi level within 0.5 eV of the overlap. At 600 and 900 K it is still rising at one of those limits. At 300, 600 and 900 K its coefficient is under 100 μV/K in size, so the carriers' own conduction of heat would leave a poor thermoelectric."]}, "run_times": {"this_property": ["r²SCAN+SOC single point with band energies, 6 runs (12 atoms, 168 k-points): from 55 s (bands at 35 k-points) to 84 s (bands at 146 k-points) on 16 vCPUs, summing to 6.9 min.", "r²SCAN+SOC single point with band energies, 8 runs (12 atoms, 168 k-points): from 88 s (bands at 200 k-points) to 11 min (bands at 201 k-points) on 16 vCPUs (Intel Xeon), summing to 39 min.", "BoltzTraP2, band interpolation and Boltzmann transport, 4 runs (12 atoms, 12 bands): from 34 s to 1.9 min (both of those: 2,244 irreducible k-points) on 4 vCPUs (AMD EPYC), summing to 4.5 min.", "BoltzTraP2, band interpolation and search for valleys (12 atoms, 12 bands, 649 irreducible k-points): 16 s on 4 vCPUs (AMD EPYC).", "Together these used 12 vCPU-hours."]}}